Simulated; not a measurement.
{"formula": "Li4P2O8·4H2O", "space_group": "P2_1/c", "property": "large polarons", "method": {"name": "r²SCAN, by Fröhlich's model and Feynman's solution of it, from the band masses, the Born charges and the vibrations at Γ", "program": "dft", "known_error": "In our tests on six simple semiconductors and halides, the electrons' coupling lay within 20% of the value that follows from measurements in five (listed by Devreese, arXiv:cond-mat/0004497) and was half of it in CuCl (whose measured phonon we took from memory), and holes, edges of d or f bands and compounds of Pb, Bi or Po weren't tested."}, "notes": ["The remaining notes are on the crystal's structure and ground state.", "The gap in r²SCAN is typically 20 to 30% too narrow, by our tests."], "caution": "Some of these results are doubtful; see the notes after them.", "values": {"electron_frohlich_coupling": null, "electron_polaron_binding_meV": null, "electron_polaron_mass_m_e": null, "hole_frohlich_coupling": null, "hole_polaron_binding_meV": null, "hole_polaron_mass_m_e": null, "mean_longitudinal_polar_phonon_meV": null}, "structure": {"cell": {"a": 7.896, "b": 4.956, "c": 13.375, "beta": 112}, "sites": [["Li", "4e", 0.0069, 0.0561, 0.3222], ["Li", "4e", 0.3821, 0.5722, 0.2481], ["H", "4e", 0.2189, 0.0452, 0.5167], ["H", "4e", 0.2902, 0.4026, 0.4081], ["H", "4e", 0.2928, 0.6211, 0.9419], ["H", "4e", 0.483, 0.4889, 0.4187], ["P", "4e", 0.1831, 0.0499, 0.1503], ["O", "4e", 0.0664, 0.5719, 0.7056], ["O", "4e", 0.0958, 0.5482, 0.523], ["O", "4e", 0.1871, 0.1434, 0.6514], ["O", "4e", 0.2388, 0.0514, 0.4491], ["O", "4e", 0.3581, 0.5535, 0.3944], ["O", "4e", 0.3718, 0.5767, 0.6831]], "relaxed_in": "r²SCAN", "starting_structure": "a calculated one from the Materials Project"}, "ground_state": {"method": "r²SCAN", "program": "dft", "energy_above_hull_meV_per_atom": 62, "magnetic_order": "none"}, "notes_on_the_results": {"notes": ["A vibration at Γ is too near zero to tell whether the crystal would distort. It lies at 50i cm⁻¹, and its kinetic energy is 59% O and 34% H. The model can't be solved with that vibration. ε∞, which doesn't depend on the vibrations, is 2.28."]}, "run_times": {"this_property": ["r²SCAN DFPT Γ-point phonons, permittivity and Born charges with their ground state (52 atoms, 18 k-points, further k-points of its own for the field's response): 2.0 min on 16 vCPUs (Intel Xeon).", "r²SCAN single point with band energies, 2 runs (52 atoms, 18 k-points, bands at 105 k-points): 34 to 45 s each on 16 vCPUs (Intel Xeon).", "Together these used 53 vCPU-minutes."]}}